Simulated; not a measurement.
{"formula": "AgCrHfS4", "space_group": "Imma", "property": "electronic permittivity and Born charges", "method": {"name": "HSE06 perturbation theory, with the ions held, on the structure from r²SCAN, in its magnetic order", "program": "dft", "known_error": "In our tests of HSE06 on 15 magnetic insulators, beside four in which it gave no value or didn't finish, the electronic permittivity was typically 6% from the measured one, and no crystal's mean error was much over 10%, except in two compounds of Eu, whose values were 20 and 51% too high."}, "notes": ["The indices and the reflectance, at normal incidence, hold well below the gap and above the vibrations, and the polarisability is by Clausius and Mossotti's relation. A single permittivity is a mean over directions, and the single index and the reflectance follow from the mean electronic permittivity. The principal indices are listed lowest first, and the birefringence is their spread.", "Tensors have x along a and y in the plane of a and b, and a Born tensor is that of the atom at its site's listed position, with a row for each direction of the field. An element's sites are numbered in the structure's order.", "The structure's stability wasn't tested in HSE06.", "The values leave out spin–orbit coupling.", "The remaining notes are on the crystal's structure and ground state.", "r²SCAN can choose the wrong magnetic order, or give one to a crystal that really has none."], "caution": "Some of these results are doubtful; see the notes after them.", "structure": {"cell": {"a": 7.366, "b": 7.474, "c": 10.364}, "sites": [["Ag", "4e", 0, 0.25, 0.6372], ["Cr", "4c", 0.25, 0.25, 0.25], ["Hf", "4a", 0, 0, 0], ["S", "8h", 0, 0.0351, 0.2439], ["S", "8i", 0.235, 0.25, 0.0131]], "relaxed_in": "r²SCAN", "starting_structure": "a calculated one from the Materials Project"}, "values": {"electronic_permittivity": 7.62, "refractive_index": 2.76, "principal_refractive_indices": [2.738, 2.766, 2.774], "birefringence": 0.036, "reflectance_below_the_gap": 0.219, "electronic_polarisability_Å3_per_formula_unit": 23.4, "electronic_permittivity_tensor": [[7.65, 0, 0], [0, 7.7, 0], [0, 0, 7.5]], "born_charges_e": [{"site": "Ag", "mean": 0.98, "tensor": [[0.9, 0, 0], [0, 1.06, 0], [0, 0, 0.96]]}, {"site": "Cr", "mean": 2.26, "tensor": [[3.26, 0, 1.18], [0, 1.41, 0], [1.32, 0, 2.1]]}, {"site": "Hf", "mean": 5.45, "tensor": [[4.15, 0, 0], [0, 6.71, 2.1], [0, 1.97, 5.48]]}, {"site": "S1", "mean": -1.99, "tensor": [[-2.11, 0, 0], [0, -1.67, -0.51], [0, -0.62, -2.19]]}, {"site": "S2", "mean": -2.35, "tensor": [[-2.04, 0, -0.52], [0, -2.92, 0], [-0.37, 0, -2.08]]}]}, "ground_state": {"method": "r²SCAN", "program": "dft", "energy_above_hull_meV_per_atom": 3, "magnetic_order": "antiferromagnetic"}, "notes_on_the_results": {"notes": ["Where the gap without exact exchange is narrow or closed, as it is here, HSE06's electronic permittivity can be far off.", "The remaining notes are on the crystal's structure and ground state.", "The crystal's relaxation began in space group I2_12_12_1 with 14 atoms in the primitive cell, and ended within 0.03 Å of the higher symmetry of space group Imma.", "Learned potentials relaxed some other structures of this formula and put them higher, and DFT didn't calculate them, so one may still be lower.", "Without a U, the gap in r²SCAN of a compound with moments on an open d shell can be several times too narrow."]}, "run_times": {"this_property": ["HSE06 single point (28 atoms, 3×3×3 k-mesh, spin-polarised): 4.3 min on 16 vCPUs (Intel Xeon).", "HSE06 DFPT permittivity and Born charges with their ground state (28 atoms, 3×3×3 k-mesh, further k-points of its own for the field's response, spin-polarised): 69 min on 32 vCPUs (AMD EPYC).", "Together these used 38 vCPU-hours."]}}